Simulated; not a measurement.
{"material": "Al(001) on B-ended AlB₂(10−14) (aluminium diboride structure)", "family": "metal films on borides", "design": {"metal": "Al(001)", "substrate": "AlB2(10-14):B"}, "interface": "Al(001) on B-ended AlB₂(10−14) (aluminium diboride structure)", "metal_structure": "fcc", "model": "A clean film on a clean face, at 0 K. It is strained to a common cell with at least six of its atoms to a layer, and never to a smaller one or a multiple of that, even where the two lattices match, so it usually meets the face at many different sites. The work of adhesion is the work to part them, or twice the metal's surface energy if that is less. The contact angle follows from it by the Young–Dupré equation.", "method": "r²SCAN+rVV10 with PAW at 450 eV, in the DFT code. The learned potential PET-MAD searched for the face's reconstruction and the film's placing, and DFT relaxed the lowest that it found, with the ceramic's lower half held and the film's outer layers rigid. There is no dipole correction. Each material's crystal and surface energy, and an insulator's band edges, were calculated once beforehand, and aren't among this design's timed runs.", "check_against_measurements": {"summary": "The work of adhesion was compared with published wetting, mostly read at second hand (Samsonov 1973, Passerone 2006 and 2007, and others). Nearly all is of liquid drops, whose works were divided by 0.78, the median ratio of the liquids' measured tensions to the calculated surface energies. On 18 pairs, changes were 1.21 J/m² off, against 1.36 for predicting none. All 18 were calculated to wet fully, though 13 were measured at over 90°, perhaps on oxidised faces. Each value is then twice the metal's surface energy, whatever the substrate. With one disputed pair, Cu on TiB₂, the method is no better than predicting no change. The height is unchecked. Those pairs are all on TiB₂, ZrB₂ and HfB₂, so the other borides are unchecked, as are films of Sb, Bi and compounds.", "properties": {"work of adhesion": {"bar": "missed, with an error in a change of 1.21 J/m² where at most 0.45 was allowed, and 55% of signs right where 80% were needed", "least_change_taken_as_resolved": "1.3 J/m²"}}}, "warnings": ["This face's ending names its highest atoms, or an ionic crystal's highest cation, which needn't make up its whole outer plane."], "work_of_adhesion_J_per_m2": 2.24, "work_to_part_J_per_m2": 2.24, "work_to_part_before_sides_relax_J_per_m2": 2.68, "work_to_part_by_PET_MAD_J_per_m2": 2.03, "given_back_as_sides_relax_J_per_m2": {"film": 0.29, "ceramic": 0.14}, "contact_angle_degrees": 29, "metal_surface_energy_J_per_m2": 1.2, "ceramic_surface_energy_mean_of_both_faces_J_per_m2": 1.82, "first_layer_above_highest_ceramic_atom_angstrom": 1.49, "first_layer_to_nearest_ceramic_atom": {"Al–B": {"least_angstrom": 2.06, "mean_angstrom": 2.55, "film_atoms": 12, "film_atoms_near_the_least": 9, "near_means_within_angstrom": 0.35}, "Al–Al": {"least_angstrom": 2.59, "mean_angstrom": 3.1, "film_atoms": 12, "film_atoms_near_the_least": 7, "near_means_within_angstrom": 0.35}}, "in_the_top_angstrom_of_a_cell_of_the_bare_face": "4 B and 2 Al", "area_angstrom2": 97.6, "film_principal_strains": [0.0398, -0.0168], "angle_as_laid_between_film_shortest_in_plane_bond_and_face_shortest_repeat_degrees": 18.3, "k_mesh": [3, 3, 1], "crystals": ["AlB₂ is indexed in P6/mmm, with a = 2.994 Å, c = 3.259 Å, as DFT relaxed it. It started from the Materials Project's entry mp-944, which PET-MAD relaxed first."], "structure_relaxed_by_PET_MAD": {"cell_angstrom": [[4.333, 7.866, 0.0], [-8.077, 7.866, 0.0], [0.0, 0.0, 26.731]], "elements": ["B", "B", "B", "B", "B", "B", "Al", "Al", "Al", "B", "B", "B", "B", "B", "B", "Al", "Al", "Al", "B", "B", "B", "B", "B", "B", "Al", "Al", "Al", "B", "B", "B", "B", "B", "B", "Al", "Al", "Al", "B", "B", "B", "B", "B", "B", "Al", "Al", "Al", "B", "B", "B", "B", "B", "B", "Al", "Al", "Al", "B", "B", "B", "B", "B", "B", "Al", "Al", "Al", "B", "B", "B", "B", "B", "B", "Al", "Al", "Al", "B", "B", "B", "B", "B", "B", "Al", "Al", "Al", "B", "B", "B", "B", "B", "B", "Al", "Al", "Al", "B", "B", "B", "B", "B", "B", "Al", "Al", "Al", "Al", "Al", "Al", "Al", "Al", "Al", "Al", "Al", "Al", "Al", "Al", "Al", "Al", "Al", "Al", "Al", "Al", "Al", "Al", "Al", "Al", "Al", "Al", "Al", "Al", "Al", "Al", "Al", "Al", "Al", "Al", "Al", "Al", "Al", "Al", "Al", "Al", "Al", "Al", "Al", "Al", "Al", "Al", "Al", "Al", "Al", "Al", "Al"], "positions_angstrom": [[0.947, 6.339, 13.557], [-0.388, 3.654, 13.628], [2.449, 8.935, 13.584], [1.026, 4.597, 13.489], [-0.403, 1.934, 13.482], [2.458, 7.207, 13.482], [-2.481, 8.208, 13.243], [-3.888, 5.461, 13.18], [-1.033, 10.725, 13.215], [-7.011, 9.012, 13.003], [-4.104, 14.243, 13.114], [-5.576, 11.636, 13.023], [-5.6, 9.938, 12.723], [-6.96, 7.282, 12.874], [-4.125, 12.538, 12.748], [-0.832, 5.589, 12.49], [-2.266, 2.969, 12.507], [0.6, 8.265, 12.499], [-4.178, 9.116, 12.198], [-5.588, 6.487, 12.181], [-2.716, 11.736, 12.172], [-4.169, 7.408, 11.887], [-1.276, 12.641, 11.899], [-2.73, 10.033, 11.883], [2.098, 5.692, 11.765], [0.623, 3.074, 11.719], [3.546, 8.304, 11.767], [-2.696, 6.621, 11.449], [0.185, 11.851, 11.422], [-1.267, 9.233, 11.423], [-1.273, 7.538, 11.13], [-2.72, 4.916, 11.152], [0.169, 10.156, 11.144], [-6.012, 8.44, 10.957], [-3.115, 13.685, 11.008], [-4.568, 11.071, 10.976], [0.167, 6.748, 10.626], [-1.279, 4.126, 10.635], [1.61, 9.364, 10.634], [0.173, 5.038, 10.418], [-1.276, 2.413, 10.414], [1.616, 7.656, 10.411], [-3.162, 8.57, 10.105], [-4.61, 5.948, 10.103], [-1.724, 11.196, 10.106], [1.622, 4.237, 9.928], [0.175, 1.613, 9.925], [3.074, 6.852, 9.954], [-6.458, 10.395, 9.647], [-7.893, 7.768, 9.678], [-5.008, 13.014, 9.659], [-1.712, 6.069, 9.365], [-3.156, 3.447, 9.365], [-0.267, 8.691, 9.365], [-5.028, 9.605, 9.106], [-6.472, 6.982, 9.106], [-3.584, 12.227, 9.106], [-5.03, 7.896, 8.849], [-2.141, 13.14, 8.849], [-3.585, 10.518, 8.849], [1.177, 6.187, 8.588], [-0.267, 3.565, 8.588], [2.621, 8.81, 8.588], [-3.581, 7.098, 8.339], [-0.692, 12.342, 8.339], [-2.137, 9.72, 8.339], [-2.162, 8.025, 8.02], [-3.607, 5.403, 8.02], [-0.718, 10.647, 8.02], [-6.932, 8.946, 7.814], [-4.043, 14.19, 7.814], [-5.487, 11.568, 7.814], [-0.69, 7.216, 7.564], [-2.135, 4.594, 7.564], [0.754, 9.838, 7.564], [-0.691, 5.507, 7.35], [-2.136, 2.885, 7.35], [0.753, 8.129, 7.35], [-3.943, 9.012, 6.724], [-5.388, 6.39, 6.724], [-2.499, 11.634, 6.724], [0.753, 4.712, 6.796], [-0.691, 2.09, 6.796], [2.198, 7.335, 6.796], [2.181, 5.635, 6.53], [0.737, 3.013, 6.53], [3.625, 8.257, 6.53], [-2.53, 6.521, 6.093], [-3.975, 3.899, 6.093], [-1.086, 9.143, 6.093], [-5.839, 10.054, 6.08], [-7.284, 7.432, 6.08], [-4.395, 12.676, 6.08], [-5.896, 8.376, 5.984], [-3.007, 13.62, 5.984], [-4.451, 10.998, 5.984], [0.362, 6.635, 5.5], [-1.082, 4.013, 5.5], [1.806, 9.257, 5.5], [-0.365, 23.972, 15.334], [-2.185, 21.671, 15.487], [-5.661, 20.069, 14.948], [-2.811, 25.584, 14.959], [-4.286, 23.259, 14.885], [-6.861, 22.404, 15.352], [-4.361, 27.901, 15.396], [-6.312, 25.69, 15.353], [-8.91, 24.126, 14.327], [-6.328, 29.929, 15.023], [0.002, 19.905, 14.916], [-2.629, 18.469, 14.989], [-2.575, 16.147, 16.998], [-0.234, 21.92, 17.201], [-2.506, 19.892, 17.34], [-4.662, 18.077, 17.19], [-2.404, 23.886, 17.202], [-4.535, 21.89, 17.188], [-6.708, 19.999, 17.328], [-4.388, 25.835, 17.263], [-6.544, 23.973, 17.39], [-8.741, 22.017, 17.271], [-6.439, 27.821, 17.237], [-8.62, 25.84, 16.887], [-0.342, 23.919, 19.236], [-2.46, 21.952, 19.236], [-4.577, 19.985, 19.236], [-2.362, 25.885, 19.236], [-4.479, 23.919, 19.236], [-6.596, 21.952, 19.236], [-4.381, 27.852, 19.236], [-6.498, 25.885, 19.236], [-8.615, 23.919, 19.236], [-6.4, 29.818, 19.236], [-0.44, 19.985, 19.236], [-2.558, 18.019, 19.236], [-2.607, 16.052, 21.231], [-0.391, 21.952, 21.231], [-2.509, 19.985, 21.231], [-4.626, 18.019, 21.231], [-2.41, 23.919, 21.231], [-4.528, 21.952, 21.231], [-6.645, 19.985, 21.231], [-4.43, 25.885, 21.231], [-6.547, 23.919, 21.231], [-8.664, 21.952, 21.231], [-6.449, 27.852, 21.231], [-8.566, 25.885, 21.231]]}, "structure_relaxed_by_DFT": {"cell_angstrom": [[4.333, 7.866, 0.0], [-8.077, 7.866, 0.0], [0.0, 0.0, 26.731]], "elements": ["B", "B", "B", "B", "B", "B", "Al", "Al", "Al", "B", "B", "B", "B", "B", "B", "Al", "Al", "Al", "B", "B", "B", "B", "B", "B", "Al", "Al", "Al", "B", "B", "B", "B", "B", "B", "Al", "Al", "Al", "B", "B", "B", "B", "B", "B", "Al", "Al", "Al", "B", "B", "B", "B", "B", "B", "Al", "Al", "Al", "B", "B", "B", "B", "B", "B", "Al", "Al", "Al", "B", "B", "B", "B", "B", "B", "Al", "Al", "Al", "B", "B", "B", "B", "B", "B", "Al", "Al", "Al", "B", "B", "B", "B", "B", "B", "Al", "Al", "Al", "B", "B", "B", "B", "B", "B", "Al", "Al", "Al", "Al", "Al", "Al", "Al", "Al", "Al", "Al", "Al", "Al", "Al", "Al", "Al", "Al", "Al", "Al", "Al", "Al", "Al", "Al", "Al", "Al", "Al", "Al", "Al", "Al", "Al", "Al", "Al", "Al", "Al", "Al", "Al", "Al", "Al", "Al", "Al", "Al", "Al", "Al", "Al", "Al", "Al", "Al", "Al", "Al", "Al", "Al", "Al"], "positions_angstrom": [[0.914, 6.369, 13.558], [-0.406, 3.679, 13.586], [2.427, 8.966, 13.563], [0.999, 4.627, 13.464], [-0.417, 1.957, 13.447], [2.428, 7.232, 13.463], [-2.486, 8.185, 13.2], [-3.926, 5.492, 13.165], [-1.037, 10.722, 13.201], [-7.025, 9.03, 13.001], [-4.142, 14.279, 13.053], [-5.602, 11.67, 12.997], [-5.615, 9.959, 12.732], [-7.016, 7.316, 12.786], [-4.147, 12.562, 12.737], [-0.87, 5.628, 12.515], [-2.29, 2.996, 12.513], [0.59, 8.28, 12.492], [-4.195, 9.136, 12.207], [-5.624, 6.498, 12.165], [-2.736, 11.751, 12.167], [-4.192, 7.412, 11.887], [-1.299, 12.653, 11.896], [-2.747, 10.044, 11.894], [2.103, 5.703, 11.758], [0.636, 3.078, 11.708], [3.552, 8.309, 11.749], [-2.722, 6.629, 11.419], [0.162, 11.864, 11.404], [-1.293, 9.245, 11.391], [-1.285, 7.542, 11.146], [-2.723, 4.918, 11.17], [0.157, 10.162, 11.152], [-6.006, 8.442, 10.963], [-3.124, 13.691, 10.999], [-4.566, 11.077, 10.98], [0.163, 6.751, 10.644], [-1.278, 4.126, 10.655], [1.608, 9.37, 10.643], [0.167, 5.041, 10.416], [-1.282, 2.417, 10.409], [1.61, 7.659, 10.414], [-3.183, 8.583, 10.081], [-4.635, 5.963, 10.079], [-1.749, 11.21, 10.086], [1.614, 4.242, 9.914], [0.171, 1.616, 9.92], [3.062, 6.859, 9.927], [-6.462, 10.396, 9.645], [-7.904, 7.773, 9.654], [-5.018, 13.018, 9.648], [-1.712, 6.069, 9.365], [-3.156, 3.447, 9.365], [-0.267, 8.691, 9.365], [-5.028, 9.605, 9.106], [-6.472, 6.982, 9.106], [-3.584, 12.227, 9.106], [-5.03, 7.896, 8.849], [-2.141, 13.14, 8.849], [-3.585, 10.518, 8.849], [1.177, 6.187, 8.588], [-0.267, 3.565, 8.588], [2.621, 8.81, 8.588], [-3.581, 7.098, 8.339], [-0.692, 12.342, 8.339], [-2.137, 9.72, 8.339], [-2.162, 8.025, 8.02], [-3.607, 5.403, 8.02], [-0.718, 10.647, 8.02], [-6.932, 8.946, 7.814], [-4.043, 14.19, 7.814], [-5.487, 11.568, 7.814], [-0.69, 7.216, 7.564], [-2.135, 4.594, 7.564], [0.754, 9.838, 7.564], [-0.691, 5.507, 7.35], [-2.136, 2.885, 7.35], [0.753, 8.129, 7.35], [-3.943, 9.012, 6.724], [-5.388, 6.39, 6.724], [-2.499, 11.634, 6.724], [0.753, 4.712, 6.796], [-0.691, 2.09, 6.796], [2.198, 7.335, 6.796], [2.181, 5.635, 6.53], [0.737, 3.013, 6.53], [3.625, 8.257, 6.53], [-2.53, 6.521, 6.093], [-3.975, 3.899, 6.093], [-1.086, 9.143, 6.093], [-5.839, 10.054, 6.08], [-7.284, 7.432, 6.08], [-4.395, 12.676, 6.08], [-5.896, 8.376, 5.984], [-3.007, 13.62, 5.984], [-4.451, 10.998, 5.984], [0.362, 6.635, 5.5], [-1.082, 4.013, 5.5], [1.806, 9.257, 5.5], [-0.34, 23.968, 15.29], [-2.253, 21.722, 15.496], [-5.562, 20.092, 14.993], [-2.733, 25.644, 14.997], [-4.31, 23.367, 14.928], [-6.85, 22.356, 15.34], [-4.394, 27.893, 15.379], [-6.397, 25.708, 15.313], [-8.784, 24.336, 14.478], [-6.211, 29.952, 14.872], [-0.023, 19.968, 14.912], [-2.655, 18.487, 14.964], [-2.582, 16.095, 17.019], [-0.249, 21.907, 17.159], [-2.535, 19.897, 17.281], [-4.671, 18.081, 17.129], [-2.416, 23.898, 17.178], [-4.556, 21.856, 17.149], [-6.746, 19.98, 17.288], [-4.431, 25.84, 17.218], [-6.522, 23.962, 17.327], [-8.738, 21.996, 17.234], [-6.447, 27.815, 17.19], [-8.613, 25.868, 16.956], [-0.345, 23.905, 19.154], [-2.462, 21.938, 19.154], [-4.58, 19.972, 19.154], [-2.364, 25.871, 19.154], [-4.482, 23.905, 19.154], [-6.599, 21.938, 19.154], [-4.384, 27.838, 19.154], [-6.501, 25.871, 19.154], [-8.618, 23.905, 19.154], [-6.403, 29.804, 19.154], [-0.443, 19.972, 19.154], [-2.56, 18.005, 19.154], [-2.609, 16.038, 21.149], [-0.394, 21.938, 21.149], [-2.511, 19.972, 21.149], [-4.629, 18.005, 21.149], [-2.413, 23.905, 21.149], [-4.531, 21.938, 21.149], [-6.648, 19.972, 21.149], [-4.432, 25.871, 21.149], [-6.55, 23.905, 21.149], [-8.667, 21.938, 21.149], [-6.452, 27.838, 21.149], [-8.569, 25.871, 21.149]]}, "run_times": ["search of a film's placings with PET-MAD (147 atoms): 212 s on 16 vCPUs (AMD EPYC).", "r²SCAN+rVV10 relaxation of a slab, 5 runs (48 to 147 atoms): 49 to 408 s each on 16 vCPUs (AMD EPYC, Intel Xeon)."]}